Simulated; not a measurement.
{"formula": "YCu3V4O12", "space_group": "C2/m", "property": "phonon spectrum", "method": {"name": "harmonic phonons by finite displacements in r²SCAN+U", "program": "The DFT code for the forces and phonopy 4.13 for the interpolation, with our own scripts for the force constants and sums", "known_error": "In our tests on crystals that r²SCAN makes magnetic metals, the highest optical frequency at Γ, without any longitudinal shift, was typically 4% from the measured one and at worst 19% (12 crystals), but it gave a stable ferromagnet (hcp Co) a large imaginary mode in two programs."}, "notes": ["The force constants are from frozen waves at 6 distinct wavevectors, on a superlattice that is at least 12 Å across.", "The k-mesh stands for a supercell 38 Å across, and not the 48 or more that we aim at in a metal, to keep within our limits on one calculation's memory and time.", "The electrons are smeared by 0.15 eV, which weakens any anomaly that comes from the Fermi surface.", "The sums over the modes are given whether or not the crystal survives to each temperature, and leave out anharmonicity, thermal expansion, the electrons' part and the spins' part.", "The forces are those of its calculated ferrimagnetic order at 0 K.", "The k-points can move a metal's low modes far: in our tests a denser mesh raised one by half in one metal, and made a large imaginary one real in another.", "The spectrum is that of this magnetic state, and weak moments that the real metal lacks could hide an instability.", "An instability that the Fermi surface causes between the calculated wavevectors could be missed, as could a weak one to a uniform strain.", "The Debye temperature is that of a Debye spectrum with the same mean frequency, and can lie far from the usual one, which rests on the sound waves.", "The dispersion's lines are in the reciprocal axes of the conventional cell, and run from Γ up to the wave that doubles the primitive cell. A point with * is interpolated, which is least sure for the lowest branches, and can make a real mode imaginary.", "Wavevectors q are in the reciprocal axes of the conventional cell.", "The remaining notes are on the crystal's structure and ground state.", "The crystal's structure is within 0.1 Å of space group Im-3.", "r²SCAN binds monovalent Cu in oxides too weakly against divalent Cu and the metal, by about 0.1 eV for each Cu atom in our test against measurement. So it makes Cu₂O unstable against CuO and Cu, though the real one is stable.", "r²SCAN+U can choose the wrong magnetic order, or give one to a crystal that really has none.", "With a U, an order of the d orbitals can distort a crystal far more than it really does."], "caution": "Some of these results are doubtful; see the notes after them.", "structure": {"cell": {"a": 10.331, "b": 7.304, "c": 7.287, "beta": 134.69}, "sites": [["Y", "2a", 0, 0, 0], ["Cu", "2b", 0, 0.5, 0], ["Cu", "2c", 0, 0, 0.5], ["Cu", "2d", 0, 0.5, 0.5], ["V", "4e", 0.25, 0.25, 0], ["V", "4f", 0.25, 0.25, 0.5], ["O", "4i", 0.298, 0, 0.4789], ["O", "4i", 0.2995, 0, 0.1247], ["O", "8j", 0.0021, 0.1777, 0.2999], ["O", "8j", 0.178, 0.2964, 0.1725]], "relaxed_in": "r²SCAN+U (U = 1 eV on V)", "starting_structure": "a calculated one from the Materials Cloud three-dimensional crystals database, as copied in the data set Massive Atomic Diversity"}, "values": {"has_imaginary_modes": false, "highest_frequency_cm-1": 666, "optical_frequencies_at_gamma_cm-1": [96, 100, 105, 132, 142, 145, 153, 160, 166, 170, 174, 188, 214, 222, 226, 231, 274, 279, 281, 282, 288, 289, 290, 301, 311, 316, 323, 338, 374, 378, 380, 389, 391, 415, 417, 427, 438, 443, 460, 477, 479, 479, 497, 505, 508, 508, 510, 519, 526, 533, 548, 557, 572, 575, 583, 621, 649], "frequencies_at_zone_boundary_cm-1": {"q = (1, 0, 1/2)": [83, 87, 109, 124, 125, 126, 141, 143, 154, 157, 160, 177, 192, 194, 209, 213, 243, 255, 260, 261, 263, 274, 276, 279, 285, 308, 309, 318, 331, 347, 347, 355, 359, 368, 373, 393, 406, 420, 425, 425, 432, 435, 444, 454, 473, 492, 497, 515, 523, 523, 528, 542, 543, 545, 561, 566, 566, 589, 616, 657], "q = (1/2, 1/2, 1/2)": [85, 93, 118, 118, 124, 134, 140, 143, 150, 162, 168, 180, 190, 200, 213, 234, 237, 245, 249, 259, 260, 270, 280, 284, 299, 304, 306, 310, 321, 338, 354, 358, 370, 375, 383, 394, 403, 406, 408, 415, 417, 439, 460, 472, 473, 487, 496, 508, 513, 520, 525, 531, 536, 542, 556, 562, 577, 582, 633, 636], "q = (0, 0, 1/2)": [87, 90, 124, 126, 127, 130, 138, 145, 152, 156, 159, 165, 181, 197, 225, 230, 237, 246, 250, 262, 262, 263, 280, 286, 286, 293, 319, 324, 336, 339, 347, 354, 364, 368, 376, 382, 394, 396, 399, 419, 441, 448, 461, 467, 499, 501, 501, 505, 508, 533, 536, 543, 544, 551, 551, 552, 555, 593, 622, 658], "q = (1/2, 1/2, 0)": [87, 102, 106, 123, 131, 134, 138, 143, 154, 158, 162, 186, 195, 196, 212, 235, 240, 251, 253, 266, 266, 268, 283, 284, 287, 298, 308, 327, 331, 340, 351, 365, 367, 367, 378, 382, 391, 405, 414, 436, 442, 446, 453, 470, 477, 484, 492, 506, 518, 523, 528, 533, 544, 552, 553, 560, 571, 585, 630, 634], "q = (1, 0, 0)": [109, 132, 137, 141, 142, 147, 151, 152, 154, 164, 165, 170, 171, 178, 188, 196, 206, 210, 226, 254, 262, 264, 267, 274, 280, 309, 311, 316, 325, 336, 340, 354, 358, 369, 390, 396, 401, 403, 404, 414, 425, 439, 461, 473, 483, 492, 496, 505, 524, 526, 529, 532, 535, 536, 553, 567, 573, 578, 616, 666]}, "dispersion_cm-1": {"(ζ, 0, 0)": {"ζ = 0": [0, 0, 0, 96, 100, 105, 132, 142, 145, 153, 160, 166, 170, 174, 188, 214, 222, 226, 231, 273, 279, 281, 282, 288, 289, 290, 301, 311, 316, 323, 338, 374, 378, 380, 389, 391, 415, 417, 427, 438, 443, 460, 477, 479, 479, 497, 505, 508, 508, 510, 519, 526, 533, 548, 557, 572, 575, 583, 621, 649], "ζ = 1/2*": [85, 87, 110, 116, 124, 132, 137, 145, 157, 161, 164, 173, 181, 185, 195, 203, 213, 243, 248, 261, 261, 264, 269, 280, 300, 306, 318, 320, 332, 338, 345, 347, 364, 374, 382, 388, 398, 408, 421, 441, 446, 456, 456, 469, 481, 485, 493, 509, 513, 528, 531, 541, 543, 550, 550, 556, 573, 589, 618, 660], "ζ = 1": [109, 132, 137, 141, 142, 147, 151, 152, 154, 164, 165, 170, 171, 178, 188, 196, 206, 210, 226, 254, 262, 264, 267, 274, 280, 309, 311, 316, 325, 336, 340, 354, 358, 369, 390, 396, 401, 403, 404, 414, 425, 439, 461, 473, 483, 492, 496, 505, 524, 526, 529, 532, 535, 536, 553, 567, 573, 578, 616, 666]}, "(0, ζ, 0)": {"ζ = 0": [0, 0, 0, 96, 100, 105, 132, 142, 145, 153, 160, 166, 170, 174, 188, 214, 222, 226, 231, 273, 279, 281, 282, 288, 289, 290, 301, 311, 316, 323, 338, 374, 378, 380, 389, 391, 415, 417, 427, 438, 443, 460, 477, 479, 479, 497, 505, 508, 508, 510, 519, 526, 533, 548, 557, 572, 575, 583, 621, 649], "ζ = 1/2*": [89, 91, 96, 122, 122, 138, 139, 150, 158, 163, 166, 176, 176, 192, 199, 215, 230, 242, 255, 258, 263, 269, 273, 274, 291, 309, 311, 313, 332, 339, 350, 355, 364, 371, 374, 394, 402, 406, 418, 422, 442, 450, 464, 469, 473, 488, 502, 512, 515, 517, 518, 527, 530, 551, 553, 559, 576, 578, 627, 637], "ζ = 1": [109, 132, 137, 141, 142, 147, 151, 152, 154, 164, 165, 170, 171, 178, 188, 196, 206, 210, 226, 254, 262, 264, 267, 274, 280, 309, 311, 316, 325, 336, 340, 354, 358, 369, 390, 396, 401, 403, 404, 414, 425, 439, 461, 473, 483, 492, 496, 505, 524, 526, 529, 532, 535, 536, 553, 567, 573, 578, 616, 666]}, "(0, 0, ζ)": {"ζ = 0": [0, 0, 0, 96, 100, 105, 132, 142, 145, 153, 160, 166, 170, 174, 188, 214, 222, 226, 231, 273, 279, 281, 282, 288, 289, 290, 301, 311, 316, 323, 338, 374, 378, 380, 389, 391, 415, 417, 427, 438, 443, 460, 477, 479, 479, 497, 505, 508, 508, 510, 519, 526, 533, 548, 557, 572, 575, 583, 621, 649], "ζ = 1/4*": [67, 68, 85, 109, 116, 120, 142, 142, 144, 148, 166, 168, 169, 187, 217, 220, 225, 237, 240, 255, 263, 269, 275, 288, 300, 301, 311, 311, 319, 340, 348, 362, 367, 371, 382, 394, 400, 412, 418, 435, 436, 449, 460, 480, 484, 499, 504, 505, 510, 517, 533, 536, 541, 547, 556, 563, 569, 583, 623, 654], "ζ = 1/2": [87, 90, 124, 126, 127, 130, 138, 145, 152, 156, 159, 165, 181, 197, 225, 230, 237, 246, 250, 262, 262, 263, 280, 286, 286, 293, 319, 324, 336, 339, 347, 354, 364, 368, 376, 382, 394, 396, 399, 419, 441, 448, 461, 467, 499, 501, 501, 505, 508, 533, 536, 543, 544, 551, 551, 552, 555, 593, 622, 658]}}, "density_of_states": {"bin_width_cm-1": 40, "percent_of_modes": [0, 1, 5, 10, 7, 7, 8, 8, 7, 8, 7, 6, 8, 10, 5, 2, 1]}, "mean_frequency_cm-1": 346, "mean_frequency_by_element_cm-1": {"Y": 137, "Cu": 200, "V": 290, "O": 418}, "debye_temperature_of_the_mean_frequency_K": 663, "widest_gap_cm-1": 23, "branch_groups": [{"branches": 58, "range_cm-1": [0, 593], "kinetic_energy_percent": {"O": 59, "V": 21, "Cu": 16}}, {"branches": 2, "range_cm-1": [616, 666], "kinetic_energy_percent": {"O": 98}}], "zero_point_energy_meV_per_atom": 64.3, "vibrational_free_energy_meV_per_atom": {"50 K": 64, "100 K": 63, "200 K": 55, "298 K": 40, "600 K": -43, "1000 K": -209}, "vibrational_entropy_J_per_K_mol_atoms": {"50 K": 0.7, "100 K": 3.7, "200 K": 11.3, "298 K": 18.3, "600 K": 33.5, "1000 K": 45.8}, "isochoric_heat_capacity_J_per_K_mol_atoms": {"50 K": 2.1, "100 K": 7.1, "200 K": 15.3, "298 K": 19.5, "600 K": 23.3, "1000 K": 24.3}, "isochoric_specific_heat_at_298_K_J_per_g_K": 0.577, "mean_on_site_force_constant_N_per_m": {"Y": 126, "Cu": 185, "V": 291, "O": 181}, "rms_displacement_along_one_axis_at_298_K_Å": {"Y": 0.081, "Cu": 0.069, "V": 0.059, "O": 0.073}, "rms_displacement_along_one_axis_at_0_K_Å": {"Y": 0.04, "Cu": 0.04, "V": 0.037, "O": 0.054}, "rms_displacement_by_axis_at_298_K_Å": {"Y": {"a": 0.079, "b": 0.08, "c": 0.082}, "Cu": {"a": 0.069, "b": 0.068, "c": 0.071}, "V": {"a": 0.06, "b": 0.061, "c": 0.059}, "O": {"a": 0.07, "b": 0.076, "c": 0.071}}}, "ground_state": {"method": "r²SCAN+U", "program": "dft", "energy_above_hull_meV_per_atom": 41, "magnetic_order": "ferrimagnetic"}, "notes_on_the_results": {"notes": ["The zone's boundary is listed only where a wave doubles the cell. The softest mode there has 58% of its kinetic energy on O, 27% on V and 14% on Cu, and moves the atoms mostly along b. O moves furthest.", "It's calculated as a metal, without LO–TO splitting, so if the real crystal has a gap, the top of each band of modes may be too low.", "Its d or f orbitals are ordered, and how its modes split depends on which of their states the search found.", "The remaining notes are on the crystal's structure and ground state.", "The crystal's relaxation began in space group Im-3 with 20 atoms in the primitive cell, and didn't keep that symmetry.", "The crystal comes out as a metal with its U, which suits insulators: a U favours moments, and an order of charges or orbitals that would open a gap can be missed."]}, "run_times": {"this_property": ["r²SCAN+U single point, 163 runs (spin-polarised): from 34 s (20 atoms, 6×6×6 k-mesh) to 7.2 min (40 atoms, 108 k-points) on 16 vCPUs, summing to 5.5 h.", "phonopy, phonon spectrum and thermal properties from given force constants (20 atoms): 2 s on 4 vCPUs (AMD EPYC).", "phonopy, phonon density of states from given force constants (20 atoms): 2 s on 4 vCPUs (AMD EPYC).", "phonopy, phonon dispersion from given force constants (20 atoms): 2 s on 4 vCPUs (AMD EPYC).", "Together these used 88 vCPU-hours."]}}